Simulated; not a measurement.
{"formula": "TaW3", "space_group": "Fm-3m", "property": "core-level shift in X-ray photoemission", "of": {"line": "Ta 4f", "reference": "tantalum, in space group 229"}, "method": {"name": "r²SCAN without spin–orbit coupling, with a core electron lifted to the Fermi level on one atom in a supercell of 32 atoms, and the valence electrons relaxed (ΔSCF). Our own script subtracts the reference crystal's result", "program": "VASP 6.6.1", "known_error": "In our tests on 43 lines of metals it missed the measured shifts by 0.3 eV on average, and Pd's and Pt's in intermetallics were about 0.6 too high."}, "notes": ["A positive shift is a higher binding energy than the reference's. The initial-state part is from the level's depth in the ground state, and the screening part is positive where the hole is screened less well than in the reference. Satellites, vibrations and surfaces are left out.", "The level's depth is from the crystal's own cell, and the screening part from two runs of the supercell with the same settings, with the hole and without. There the hole's atom is a species of its own, and the others may have softer PAW files.", "The reference was calculated at its measured structure."], "structure": {"cell": {"a": 6.39}, "sites": [["Ta", "4a", 0, 0, 0], ["W", "4b", 0.5, 0.5, 0.5], ["W", "8c", 0.25, 0.25, 0.25]], "relaxed_in": "r²SCAN", "starting_structure": "an ordered model of a disordered alloy, made by putting other elements into a structure from the Materials Project or the Crystallography Open Database and relaxing it with the learned potential PET-OMat"}, "values": {"binding_energy_from_the_fermi_level_eV": 21.97, "binding_energy_shift_eV": 0.37, "initial_state_part_eV": 0.09, "screening_part_eV": 0.27, "counted_from": "the Fermi level", "reference_counted_from": "the Fermi level"}, "ground_state": {"method": "r²SCAN", "program": "our DFT code", "energy_above_hull_meV_per_atom": 6, "magnetic_order": "none"}, "run_times": {"this_property": ["VASP, r²SCAN ground state with its core levels, 2 runs: 19 s (1 atom, 23×23×23 k-mesh) and 34 s (4 atoms, 15×15×15 k-mesh) on 16 vCPUs (AMD EPYC).", "VASP, r²SCAN ΔSCF core-level binding energy from a ground state and a core-hole run, 2 runs (4×4×4 k-mesh): 5.0 min (27 atoms) and 6.8 min (32 atoms) on 16 vCPUs.", "Together these used 3.4 vCPU-hours.", "Its runs, timed or not, include those on its reference."]}}